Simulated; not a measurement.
{"property": "core-level binding energies and their shifts (XPS)", "surface": "bare CoSi₂(111), ending in a Si–Co–Si trilayer", "species": "SF6 (sulfur hexafluoride), after a reaction on the surface. It is split into F3S (bonded to the surface's Co) and 3 × F (bonded to the surface's Si). Within the adsorbate 3 S–F bonds opened.", "structure_from": "r²SCAN+rVV10 in our DFT code relaxed it, after a search with a learned potential. That search was for the whole adsorbate and met this product on the way, so other products may lie lower, and the barrier to it wasn't calculated. In that functional it lies at -5.48 eV from the clean slab and the free adsorbate.", "series": ["Core levels of the products of the adsorption of fluorinating gases on bare CoSi₂(111), ending in a Si–Co–Si trilayer, changing the gas", "Core levels of the products of the adsorption of compounds of S on bare CoSi₂(111), ending in a Si–Co–Si trilayer, changing the ligands", "Core levels of the products of the adsorption of the compounds MF6 on bare CoSi₂(111), ending in a Si–Co–Si trilayer, changing the central atom M", "Core levels of the products of the adsorption of SF6 on bare silicides and aluminides, changing the compound"], "slab": "The slab was cut from the bulk crystal, with 3 Si–Co–Si trilayers. The lowest is held at the bulk's places. Here its cell has 54 Si, 27 Co, S and 6 F in all, on 1.10 nm², which makes 0.91 of the added species per nm².", "definition": "A binding energy is the energy that takes one electron out of that atom's core shell, with the other electrons relaxed and the nuclei held, as in the main line of an X-ray photoelectron spectrum (XPS). It counts from the Fermi level. For a shift from a gas, the clean face's work function is added. A shift is this line less the other, so that a positive one is a higher binding energy. Its initial-state part is the change in the depth of the shell's Kohn–Sham level without a hole, and its final-state part is the rest, which is negative where the hole is better screened. Satellites, multiplets and vibrations are left out.", "method": "Plane-wave PAW DFT in VASP 6.6.1, in r²SCAN, RPBE and PBEsol, all on that one structure, with a cutoff of 450 eV, real-space projectors, Gaussian smearing of 0.15 eV, a shifted 3×3 mesh, and the Coulomb kernel cut off across the vacuum. The PAW files are Si_GW, Co, S_GW and F. Each energy is the difference of two self-consistent total energies, with and without the hole (ΔSCF). The hole is spherical and has no spin, and the rest of the core is frozen. The runs have no spin. The electron goes to the Fermi level. Our own classical correction, for a charge and its mirror image with the calculated dipole, takes out the repulsion of the hole's periodic images. Charges are Bader's, from critic2, and count the hole's own. They're only a rough guide to a shift, since a hole makes its atom's basin swell, and the border between two atoms of one element moves easily. So a species' gain of Bader electrons overstates what the hole draws from the slab, most of all where its atom is bonded to the surface. A bond here is a distance within about 0.4 Å of the sum of two covalent radii.", "scale": "The calculation gives only differences, so each functional is made to match one measured line of each element, which no shift depends on: S 2p3/2 at 170.2 eV in H2S gas (as given by Jolly, 1980); F 1s at 694.31 eV in HF gas (as given by Beach, 1985); Co 2p3/2 at 778.06 eV from the Fermi level in CoTe₂ (as given by Shelke et al., 2025); Si 2p3/2 at 107.1 eV in SiH4 gas (our estimate from the 107.3 eV that Ozaki et al., 2016 give for Si 2p, which we take for the doublet's centre).", "known_errors": "Our lab check was on faces of metals, clean and with atoms or small molecules. r²SCAN missed 19 measured shifts of the substrate's own top atoms by 0.07 eV on average, or 20% of their mean size (RPBE by 0.06 eV and PBEsol by 0.06 eV), and by 0.1 at most, and had the right sign in 15 of the 15 of 0.2 eV or more. It missed 34 binding energies by 0.20 eV on average, or 0.05% (RPBE by 0.26 eV and PBEsol by 0.27 eV), and by 0.7 at most. In a change of those from one species or surface to another it missed by 0.29 eV, or 23% of the changes' mean size. That met our own marks. It had no case like this one, with such a species on this sort of substrate, so these values' errors may be larger. The scale of Co is set in a metallic crystal, and carries over to other materials less well. On such scales r²SCAN's binding energies of gases were off from measurements by -0.1 to +0.1 eV for Sn, -1.2 to -0.3 eV for Ti, -1.1 to -0.3 eV for Cr, +0.3 to +0.4 eV for Fe and +0.2 to +0.9 eV for Co (at most 0.3%), and no other element was tested. A distance between such a line and another element's has that error too, and shifts between like compounds should be surer. On the molecules by which we chose the PAW files, r²SCAN's shifts differed on average from those of all-electron PySCF, whose whole core relaxes, by 0.29 eV for S (6%; 6 molecules; 0.05 eV in the final-state part alone), 0.03 eV for F (3%; 8 molecules; 0.01 eV in the final-state part alone), 0.04 eV for Co (5%; 2 molecules; 0.17 eV in the final-state part alone) and 0.18 eV for Si (7%; 6 molecules; 0.11 eV in the final-state part alone). In tests on Al, Cu or Ru, a line moved by 0.02 eV on average and 0.07 at most with the holes twice as far apart, at the same coverage (6 holes, in PBEsol); by 0.01 eV on average and 0.02 at most with a finer k-mesh (6 holes, in PBEsol); by 0.04 eV on average and 0.14 at most with a cutoff of 600 eV and exact projectors (6 holes, in r²SCAN). At the top of a tall species the holes' distance moved one by 0.11 eV. No thicker slab of a metal was tested. No shift of a surface species from a free molecule was checked against measurements, and such a one also has the error of the face's vacuum level. The lines are for this coverage, and include the field of the species in the other cells. In three PBEsol tests outside metals, a quarter of the coverage moved a line by 0.14 to 0.37 eV, or 14 to 27% of the species' change to the vacuum level. A line also depends on its structure: bonds 0.02 Å shorter moved one molecule's Hf 4f by 0.22 eV.", "substrate": {"about": "Its own lines are of a hole in a supercell of 81 atoms of the bulk crystal, at the slab's calculated lattice. The scales' crystals have lattices of their own, so even a pure metal's line can differ a little from the one that sets its scale.", "binding_energy_eV": {"Co 2p3/2": {"r²SCAN": 778.54, "RPBE": 778.61, "PBEsol": 778.59}, "Si 2p3/2": {"r²SCAN": 99.39, "RPBE": 99.5, "PBEsol": 99.58}}, "clean_face's_work_function_eV": {"r²SCAN": 5.29, "RPBE": 5.06, "PBEsol": 5.2}, "work_function_with_the_species_in_r²SCAN_eV": 5.38}, "lines": [{"line": "S 2p3/2", "atom": "S1", "which_is": "S in F3S, bonded to 3 F, and to Co of the surface", "atoms_like_it_with_itself": 1, "bond_lengths_ang": {"F": [1.57, 1.57, 1.58], "surface Co": [1.91]}, "height_over_the_clean_face's_outermost_heavy_atom_ang": 1.9, "binding_energy_eV": {"r²SCAN": 167.51, "RPBE": 167.32, "PBEsol": 167.32}, "shifts": [{"from": "free SF6's S bonded to 6 F", "eV": {"r²SCAN": -7.28, "RPBE": -7.18, "PBEsol": -7.06}, "initial-state_part_in_r²SCAN_eV": -2.9, "final-state_part_in_r²SCAN_eV": -4.38}], "in_r²SCAN": {"bader_charge_without_and_with_the_hole_e": [2.04, 1.32], "species'_gain_of_bader_electrons_with_the_hole": 1.13, "correction_for_the_hole's_images_already_included_eV": 0.0}}, {"line": "F 1s", "atom": "F2", "which_is": "F, bonded to Si of the surface", "atoms_like_it_with_itself": 3, "bond_lengths_ang": {"surface Si": [1.62]}, "height_over_the_clean_face's_outermost_heavy_atom_ang": 1.7, "binding_energy_eV": {"r²SCAN": 684.74, "RPBE": 684.7, "PBEsol": 684.79}, "shifts": [{"from": "free SF6's F bonded to S", "eV": {"r²SCAN": -4.85, "RPBE": -4.84, "PBEsol": -4.81}, "initial-state_part_in_r²SCAN_eV": -1.61, "final-state_part_in_r²SCAN_eV": -3.24}], "in_r²SCAN": {"bader_charge_without_and_with_the_hole_e": [-0.86, -0.09], "species'_gain_of_bader_electrons_with_the_hole": 0.38, "range_of_the_like_atoms'_initial-state_shifts_from_this_one_eV": [0.0, 0.05], "correction_for_the_hole's_images_already_included_eV": -0.02}}, {"line": "F 1s", "atom": "F3", "which_is": "F in F3S, bonded to S", "atoms_like_it_with_itself": 3, "bond_lengths_ang": {"S": [1.57]}, "height_over_the_clean_face's_outermost_heavy_atom_ang": 2.8, "binding_energy_eV": {"r²SCAN": 686.39, "RPBE": 686.26, "PBEsol": 686.36}, "shifts": [{"from": "free SF6's F bonded to S", "eV": {"r²SCAN": -3.2, "RPBE": -3.27, "PBEsol": -3.24}, "initial-state_part_in_r²SCAN_eV": 0.47, "final-state_part_in_r²SCAN_eV": -3.67}], "in_r²SCAN": {"bader_charge_without_and_with_the_hole_e": [-0.66, 0.01], "species'_gain_of_bader_electrons_with_the_hole": 0.8, "correction_for_the_hole's_images_already_included_eV": -0.04}}, {"line": "Co 2p3/2", "atom": "Co4", "which_is": "surface Co bonded to 6 Si, and to S of the species", "atoms_like_it_with_itself": 1, "bond_lengths_ang": {"Si": [2.34, 2.35, 2.37, 2.37, 2.4, 2.42], "species S": [1.91]}, "height_over_the_clean_face's_outermost_heavy_atom_ang": 0.0, "binding_energy_eV": {"r²SCAN": 779.41, "RPBE": 779.39, "PBEsol": 779.38}, "shifts": [{"from": "the substrate's own line", "eV": {"r²SCAN": 0.87, "RPBE": 0.79, "PBEsol": 0.78}, "initial-state_part_in_r²SCAN_eV": 0.9, "final-state_part_in_r²SCAN_eV": -0.03}], "in_r²SCAN": {"bader_charge_without_and_with_the_hole_e": [-0.7, -0.53], "correction_for_the_hole's_images_already_included_eV": 0.0}}, {"line": "Si 2p3/2", "atom": "Si5", "which_is": "surface Si bonded to 3 Co and 2 Si, and to F of the species", "atoms_like_it_with_itself": 2, "bond_lengths_ang": {"Co": [2.24, 2.3, 2.37], "Si": [2.51, 2.55], "species F": [1.62]}, "height_over_the_clean_face's_outermost_heavy_atom_ang": 0.1, "binding_energy_eV": {"r²SCAN": 100.09, "RPBE": 100.13, "PBEsol": 100.19}, "shifts": [{"from": "the substrate's own line", "eV": {"r²SCAN": 0.7, "RPBE": 0.63, "PBEsol": 0.61}, "initial-state_part_in_r²SCAN_eV": 0.51, "final-state_part_in_r²SCAN_eV": 0.19}], "in_r²SCAN": {"bader_charge_without_and_with_the_hole_e": [1.23, 0.41], "correction_for_the_hole's_images_already_included_eV": 0.0}}, {"line": "Si 2p3/2", "atom": "Si6", "which_is": "surface Si bonded to 3 Co and 3 Si, and to F of the species", "atoms_like_it_with_itself": 1, "bond_lengths_ang": {"Co": [2.27, 2.27, 2.4], "Si": [2.54, 2.54, 2.54], "species F": [1.62]}, "height_over_the_clean_face's_outermost_heavy_atom_ang": 0.0, "binding_energy_eV": {"r²SCAN": 100.2, "RPBE": 100.22, "PBEsol": 100.29}, "shifts": [{"from": "the substrate's own line", "eV": {"r²SCAN": 0.81, "RPBE": 0.73, "PBEsol": 0.71}, "initial-state_part_in_r²SCAN_eV": 0.56, "final-state_part_in_r²SCAN_eV": 0.25}], "in_r²SCAN": {"bader_charge_without_and_with_the_hole_e": [1.2, 0.39], "correction_for_the_hole's_images_already_included_eV": 0.0}}], "agreement_of_the_functionals": {"shifts_whose_sign_they_agree_on": 6, "shifts_whose_sign_they_disagree_on": 0, "their_mean_span": "0.10 eV, or 3% of the shifts' mean size"}, "clean_face's_top_atoms'_binding_energies_in_r²SCAN_eV": ["Si bonded to 3 Co and 3 Si, 0.0 Å deep: 98.54", "Co bonded to 7 Si, 0.7 Å deep: 778.24", "Si bonded to 4 Co and 3 Si, 1.4 Å deep: 99.23", "Si bonded to 4 Co, 2.9 Å deep: 99.33"], "structure": {"about": "In Å, with z along the outward normal. The atoms with lines are numbered, and the rest of the species and the slab's nearest atoms follow.", "cell_ang": [[11.259, 0.0, 0.0], [-5.629, 9.75, 0.0], [0.0, 0.0, 21.0]], "atoms": ["S1 0.00 0.00 0.00", "F2 0.04 2.83 -0.20", "F3 -1.11 0.64 0.92", "Co4 -0.05 0.03 -1.91", "Si5 -2.10 -1.15 -1.76", "Si6 2.03 -1.17 -1.89", "F 1.17 0.64 0.84", "F 0.03 -1.33 0.84", "F 2.46 -1.42 -0.36", "F -2.43 -1.45 -0.21", "Si -0.05 2.39 -1.76", "Co -3.79 0.02 -2.64", "Co 1.80 -3.21 -2.87", "Co 3.67 0.04 -2.87", "Co -1.89 -3.26 -2.65", "Si 1.72 1.08 -3.04", "Si -0.08 -2.03 -3.04", "Si -1.83 1.05 -3.20", "Si -3.78 -2.17 -3.32", "Si 3.79 -2.19 -3.42", "Si 0.09 -0.06 -4.70", "Co 1.88 3.26 -2.65", "Co -1.91 3.27 -2.64", "Si -0.01 4.35 -3.33", "Si -1.96 5.45 -2.04", "Si -5.71 -1.03 -2.04"]}, "run_times": ["the ground state of a slab in VASP, in PBEsol and then RPBE and then r²SCAN (88 atoms): 1,229 s on 16 vCPUs (AMD EPYC).", "a core hole of a slab in VASP, in PBEsol and then RPBE and then r²SCAN, 6 runs (88 atoms): 1,100 to 1,606 s each on 16 vCPUs (AMD EPYC, Intel Xeon)."]}